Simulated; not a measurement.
{"formula": "Ba6NiPd", "space_group": "P-31c", "property": "surface energy and work function", "of": {"face": "(1 0 -1 1)", "termination": "half a plane of Ni, with Ba at 0.29 Å beneath it as cut"}, "method": {"name": "r²SCAN on a slab", "program": "dft", "known_error": "In our r²SCAN tests on four faces of Fe and Ni, work functions were 0.25 to 1.0 eV too low, and Fe's mean surface energy matched measurement; other magnets' are untested."}, "notes": ["The slab was started in the crystal's magnetic order, and no other was tried at the face.", "The surface stress is rough: in our test on one face of a metal, it went from 0.8 to 1.9 N/m with the mesh and the thickness.", "The cut leaves half of one plane on each side, and a face that ends in a whole plane can have very different values.", "The cut breaks 2.3 Ba–Ni (3.14 Å) and 1.6 Ba–Pd (3.20 Å) bonds per nm², for the two new faces together.", "The slab is bare and stoichiometric. A learned potential (PET-OMat) chose its cut, and r²SCAN relaxed it from the crystal's own positions, with its middle held. A reconstruction may have been missed, and no other thickness was tried.", "The remaining notes are on the crystal's structure and ground state.", "r²SCAN can give a metal moments that are too large, or that the real one lacks, and can choose the wrong order."], "caution": "Some of these results are doubtful; see the notes after them.", "structure": {"cell": {"a": 7.812, "c": 14.953}, "sites": [["Ba", "12i", 0.0099, 0.3306, 0.1229], ["Ni", "2b", 0, 0, 0], ["Pd", "2c", "1/3", "2/3", 0.25]], "relaxed_in": "r²SCAN", "starting_structure": "a calculated one from the Alexandria database", "slab": {"atoms": 64, "thickness_A": 12.3, "surface_cell": {"a": 15.62, "b": 16.87, "gamma": 76.6}}}, "values": {"surface_energy_J_per_m2": 0.4, "work_function_eV": 2.25, "tensile_surface_stress_averaged_over_directions_N_per_m": 0.2, "outer_atoms_move_out_from_slab_middle_A": {"Ni": -1.44}}, "ground_state": {"method": "r²SCAN", "program": "dft", "energy_above_hull_meV_per_atom": 38, "magnetic_order": "ferromagnetic"}, "notes_on_the_results": {"notes": ["Relaxing forms new Ba–Ni bonds of 3.18 Å in place of severed ones.", "It moves Ba atoms by up to 1.8 Å, so the values are of a face that has rearranged, and may no longer end as it was cut.", "The atoms of so soft a crystal can stay where they began, with forces under the limit, so the outer atoms' moves are unsure.", "Another cut of this face gives 0.43 J/m², as the mean of its two sides.", "Another cut of this face, which the learned potential puts about as low or lower, wasn't calculated to the end or failed a check."]}, "run_times": {"this_property": ["The learned potential PET-OMat, first guess at the structure, which DFT may not use (16 atoms): 10 s on 4 vCPUs (AMD EPYC).", "The learned potential PET-OMat, screening and relaxations of candidate slabs, 3 runs (at most 96 atoms): from 41 s (1 face) to 6.5 min (14 faces) on 16 vCPUs, summing to 8.9 min.", "r²SCAN relaxation in a fixed cell, 11 runs (spin-polarised, cell with vacuum): from 2.1 min (16 atoms, 25 k-points, 4 steps) to 27 min (32 atoms, 15 k-points, 5 steps) on 16 vCPUs, summing to 2.3 h.", "r²SCAN relaxation in a fixed cell (64 atoms, 9 k-points, spin-polarised, cell with vacuum, 18 steps): 19 min on 32 vCPUs (AMD EPYC).", "r²SCAN single point, 19 runs: from 36 s (16 atoms, 245 k-points, spin-polarised) to 42 min (64 atoms, 16 k-points, spin-polarised, cell with vacuum) on 16 vCPUs, summing to 4.3 h.", "Together these used 117 vCPU-hours.", "These runs were for 8 cuts of its faces together."]}}